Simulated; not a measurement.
{"formula": "Co3Ru", "space_group": "I4/mmm", "property": "magnetic moments under pressure", "method": {"name": "r²SCAN, from cells of slightly less and more volume with the shape and atoms relaxed, at 0 K", "program": "dft", "known_error": "In our tests of r²SCAN on three strongly magnetic metals, the net moment's fall with pressure was within 12% of the measured one in two of them, but three times too small in YFe₂, and in 29 crystals whose d ln m/d ln V was 1 or more, another meta-GGA found no magnetic order in half, and typically differed by a factor of two in the rest."}, "notes": ["The remaining notes are on the crystal's structure and ground state.", "r²SCAN puts the magnetic metals Cr, Fe and Co too low in energy beside many of their compounds, so one that has been made can seem unstable, most of all where that element is among its competing phases.", "r²SCAN can give a metal moments that are too large, or that the real one lacks, and can choose the wrong order."], "caution": "The crystal's structure or ground state is in some doubt; see the notes after the results.", "values": {"log_moment_slope_with_log_volume": 0.81, "hydrostatic_bulk_modulus_GPa": 210}, "structure": {"cell": {"a": 3.637, "c": 7.188}, "sites": [["Co", "2a", 0, 0, 0], ["Co", "4d", 0, 0.5, 0.25], ["Ru", "2b", 0, 0, 0.5]], "relaxed_in": "r²SCAN", "starting_structure": "a calculated one from the Open Quantum Materials Database"}, "ground_state": {"method": "r²SCAN", "program": "dft", "energy_above_hull_meV_per_atom": 139, "magnetic_order": "ferromagnetic"}, "notes_on_the_results": {"notes": ["With 2% less and more volume (steps of 0.02 in ln V), and the shape and atoms relaxed, in the same magnetic order, the pressure changes by +4.43 and −3.96 GPa, which is a bulk modulus of 210 GPa. Each 1% of volume changes a by 0.41% and c by 0.19%.", "The integral of the spin density's size, which is 1.97 μB per atom, changes by −1.56% when squeezed and by +1.67% when stretched, so d ln m/d ln V is 0.81. The net moment changes by −0.102 and +0.111 μB per formula unit.", "The remaining notes are on the crystal's structure and ground state.", "The ground state leaves out spin–orbit coupling, which is strong on Ru, and can change or remove the moments, and with them the order and any gap."]}, "run_times": {"this_property": ["r²SCAN relaxation in a fixed cell, 7 runs (4 atoms, 4,500 k-points, spin-polarised, 1 step): 14 to 31 s each on 16 vCPUs (Intel Xeon), summing to 2.4 min."]}}